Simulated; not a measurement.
{"formula": "Ca2MgSi2O7", "space_group": "P-42_1m", "property": "a first look at the mean thermal expansion and, from orthorhombic up, each axis's", "method": {"name": "quasi-harmonic phonons in a learned potential, starting from the crystal as relaxed in r²SCAN", "program": "the learned potential PET-OMAD", "settings": {"potential": "PET-OMAD"}, "in_general": "The potential, not DFT, relaxes the crystal, whose phonons are calculated with it pulled and pushed. Grüneisen's relation gives the expansion, at the volume of 0 K. A potential's phonons can change erratically with strain. Which axis expands most is often wrong. The potential gives the forces and stresses. Our own scripts relax the crystal and take its compliance and force constants by finite differences, phonopy interpolates those, and the scripts sum over the modes."}, "caution": "Some of these results are doubtful; see the notes after them.", "structure": {"cell": {"a": 7.821, "c": 4.984}, "sites": [["Ca", "4e", 0.1682, 0.6682, 0.4956], ["Mg", "2a", 0, 0, 0], ["Si", "4e", 0.3591, 0.8591, 0.0689], ["O", "2c", 0, 0.5, 0.8143], ["O", "4e", 0.3582, 0.8582, 0.7477], ["O", "8f", 0.0819, 0.1847, 0.7812]], "relaxed_in": "r²SCAN", "starting_structure": "a calculated one from the Materials Project"}, "values": {"mean_linear_thermal_expansion_at_300_K_by_a_learned_potential_in_10⁻⁶/K": null, "mean_linear_thermal_expansion_from_300_to_1000_K_by_a_learned_potential_in_10⁻⁶/K": null, "mean_Grüneisen_parameter_at_300_K_by_a_learned_potential": null, "thermal_pressure_coefficient_at_300_K_by_a_learned_potential_in_MPa/K": null, "Reuss_bulk_modulus_at_300_K_by_a_learned_potential_in_GPa": null, "heat_capacity_at_constant_pressure_at_300_K_by_a_learned_potential_in_J/(K·mol_of_atoms)": null, "thermal_expansion_along_a_at_300_K_by_a_learned_potential_in_10⁻⁶/K": null, "thermal_expansion_along_b_at_300_K_by_a_learned_potential_in_10⁻⁶/K": null, "thermal_expansion_along_c_at_300_K_by_a_learned_potential_in_10⁻⁶/K": null}, "notes_on_the_results": {"notes": ["Thermal expansion, quasi-harmonic to first order, in the learned potential PET-OMAD, which learned PBEsol: not settled, since on a structure that the potential relaxed and DFT didn't, the crystal's phonons, averaged over its pulls and pushes, have an imaginary mode of 59i cm⁻¹ at q = (0.19, 0.19, 0.21), which has 59% of its kinetic energy on O. It may be unstable, or turn so under a slight strain, but a potential can also invent such a mode. Here q is in the reciprocal axes of the conventional cell."]}, "run_times": {"this_calculation": ["The learned potential PET-OMAD, relaxation (24 atoms): 14 s on 4 vCPUs (Intel Xeon).", "The learned potential PET-OMAD, relaxation, and quasi-harmonic phonons in supercells (24-atom unit cell): 5.7 min on 4 vCPUs (Intel Xeon).", "Together these used 24 vCPU-minutes."]}}